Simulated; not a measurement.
{"material": "amorphous Si₆₂N₃₈ at 2.332 g/cm³", "family": "covalent amorphous films", "design": {"base": "Si", "second": "N", "second_percent": 38, "third": null, "third_percent": 0, "fourth": null, "fourth_percent": 0, "packing": 86}, "nominal_atomic_percent": {"N": 38.0, "Si": 62.0}, "method": "One cell of this glass, which learned potentials quenched from the melt and DFT then relaxed. One cell's values scatter about the glass's. Springs hindered gas molecules from forming while it was hot, and where there is Si they also hinder any O from bonding to C or H. The density is an input. So fast a quench leaves far more dangling bonds than a real film has, and the composition may really crystallise or unmix. VASP then calculated the cells in r²SCAN+rVV10 at one k-point, without spin. A cell counts as relaxed if no force is over 0.15 eV/Å. A learned potential proposes how the ions follow a strain or a field, and directions in which it slides are pinned. That can leave one cell's modulus a fifth too high. The moduli are Voigt's averages, an upper bound. Neighbours are counted within 0.4 Å of the sum of their covalent radii but not across four-membered rings, and their means are over the atoms other than hydrogen. The mean bond length averages each kind of bond's median, and leaves out bonds to hydrogen. The formation energy is from the elements' crystals and molecules, whose runs had their own cutoff and k-meshes, with no correction. The electrons' responses are plain r²SCAN's. The spectrum is of independent electrons on a finer mesh, with the empty bands raised by HSE06's shift. The index is at 633 nm, from ε∞ in a finite field, with that spectrum's dispersion. A defect's absorption can pull a cell's index below √ε∞.", "check_against_measurements": {"summary": "Against measurements on deposited films, at their measured densities, this method's mean error, and its root-mean-square error in a change, were: Young's modulus 15% high and 31% (9 cases, and 4 with no value); index 31% high and 76% (10 cases, and 7 with no value); dielectric constant κ 4% low and 23% (13 cases, and 1 with no value). Over amorphous materials of all sorts, they were 1% high and 2% for 50 bond lengths, and 1% high and 13% for 53 coordination numbers. The index did no better than predicting no change. No formation energy or thermal conductivity was compared.", "properties": {"Young's modulus": {"bar": "missed, with an error in a change of 31%, against a bar of 22% and 143% for predicting no change", "least_change_taken_as_resolved": "37%"}, "dielectric constant κ": {"bar": "missed, with an error in a change of 23%, against a bar of 15% and 40% for predicting no change", "least_change_taken_as_resolved": "27%"}, "mean bond length": {"bar": "missed, with an error in a change of 2.7% among films, against a bar of 2% and 22% for predicting no change", "least_change_taken_as_resolved": "4%"}, "mean coordination number": {"bar": "missed, with an error in a change of 13% (15% among films), against a bar of 10% and 69% for predicting no change", "least_change_taken_as_resolved": "17%"}}, "failed": {"refractive index": "an error in a change of 76%, against a bar of 3.5% and 18% for predicting no change"}}, "atoms_in_the_cell": {"N": 38, "Si": 62}, "density_g_per_cm3": 2.332, "youngs_modulus_gpa": 141.123, "mean_coordination": 3.52, "mean_bond_length_angstrom": 1.993, "formation_energy_ev_per_atom": -0.514, "pressure_gpa": -5.349, "bulk_modulus_gpa": 82.079, "shear_modulus_gpa": 58.15, "failures": [], "structure_from_the_learned_potential": {"cubic_cell_side_angstrom": 11.742, "positions_angstrom": {"N": [[9.62, 10.117, 2.791], [4.539, 11.659, 4.946], [7.53, 4.588, 10.193], [3.716, 1.588, 8.999], [2.071, 4.017, 11.277], [5.361, 6.448, 10.981], [11.741, 0.088, 3.426], [5.678, 4.215, 3.893], [6.579, 1.445, 9.346], [2.92, 8.183, 5.204], [6.957, 10.757, 10.904], [10.318, 6.892, 10.628], [0.852, 6.645, 0.655], [10.062, 7.397, 1.676], [9.871, 9.548, 0.017], [4.926, 9.159, 3.642], [8.482, 8.811, 9.441], [0.419, 9.368, 1.796], [6.221, 1.869, 2.487], [4.883, 1.792, 11.589], [2.597, 5.053, 2.065], [8.913, 1.082, 3.024], [7.096, 10.933, 2.008], [9.253, 0.408, 10.176], [4.856, 3.93, 10.01], [7.481, 8.248, 2.812], [5.191, 6.512, 2.47], [7.487, 1.51, 0.37], [11.715, 10.926, 10.082], [6.041, 4.211, 0.902], [10.6, 0.373, 0.895], [7.948, 5.535, 2.599], [5.59, 8.83, 0.879], [7.873, 7.405, 0.161], [2.764, 7.901, 2.306], [7.249, 10.246, 4.786], [4.991, 9.548, 6.582], [2.356, 10.391, 3.617]], "Si": [[10.828, 4.169, 1.679], [2.488, 8.747, 10.624], [3.195, 9.349, 6.494], [8.858, 1.01, 6.421], [6.072, 2.485, 0.88], [2.182, 5.509, 0.434], [7.573, 0.615, 10.617], [3.151, 4.419, 9.877], [3.686, 11.574, 9.377], [6.066, 10.485, 0.664], [5.758, 8.174, 2.489], [6.638, 0.863, 7.626], [9.136, 8.16, 10.927], [1.535, 8.197, 1.071], [3.64, 6.642, 10.683], [10.301, 4.482, 7.766], [11.17, 0.634, 6.987], [8.676, 3.799, 9.383], [6.047, 4.84, 10.935], [9.575, 8.851, 8.055], [1.09, 3.189, 4.806], [9.249, 4.502, 3.381], [2.767, 11.276, 5.079], [1.023, 5.755, 6.082], [2.54, 2.769, 8.33], [7.913, 9.887, 3.139], [4.325, 0.121, 0.005], [2.162, 0.334, 0.745], [11.735, 2.507, 8.327], [5.045, 1.413, 5.708], [11.499, 10.343, 8.395], [4.583, 4.706, 5.211], [10.915, 6.326, 0.494], [8.197, 10.498, 6.273], [5.05, 2.214, 9.92], [8.349, 7.088, 1.837], [10.219, 0.036, 2.589], [10.446, 9.105, 1.618], [6.271, 7.846, 11.355], [1.686, 11.006, 10.496], [6.227, 5.096, 2.447], [1.138, 10.842, 2.502], [1.196, 6.521, 8.269], [1.398, 3.829, 2.525], [3.013, 6.445, 5.057], [10.962, 2.117, 0.434], [1.707, 8.81, 8.306], [6.257, 2.555, 4.062], [5.498, 10.147, 4.973], [10.089, 2.004, 10.03], [3.441, 6.338, 2.78], [10.82, 4.648, 5.354], [5.554, 10.451, 8.003], [3.243, 2.967, 6.051], [3.187, 8.919, 3.634], [8.579, 2.27, 4.321], [10.322, 11.131, 11.17], [1.527, 2.598, 0.516], [10.711, 6.666, 8.894], [6.854, 9.436, 9.742], [0.665, 0.823, 4.909], [7.536, 0.848, 1.983]]}}, "structure_relaxed_by_dft": {"cubic_cell_side_angstrom": 11.742, "positions_angstrom": {"N": [[9.618, 10.105, 2.787], [4.484, 11.668, 4.956], [7.539, 4.594, 10.152], [3.718, 1.614, 8.978], [2.086, 3.995, 11.299], [5.372, 6.445, 10.98], [0.002, 0.055, 3.405], [5.66, 4.22, 3.868], [6.577, 1.447, 9.332], [2.977, 8.137, 5.227], [6.942, 10.766, 10.905], [10.309, 6.877, 10.616], [0.837, 6.615, 0.651], [10.056, 7.385, 1.668], [9.872, 9.533, 0.017], [4.909, 9.164, 3.635], [8.46, 8.812, 9.474], [0.427, 9.355, 1.762], [6.222, 1.873, 2.473], [4.894, 1.808, 11.578], [2.596, 5.024, 2.092], [8.906, 1.064, 3.029], [7.094, 10.933, 2.003], [9.256, 0.387, 10.17], [4.875, 3.945, 10.006], [7.472, 8.25, 2.807], [5.197, 6.516, 2.446], [7.488, 1.507, 0.362], [11.734, 10.916, 10.106], [6.073, 4.221, 0.889], [10.595, 0.362, 0.892], [7.955, 5.533, 2.618], [5.58, 8.841, 0.879], [7.863, 7.4, 0.171], [2.743, 7.86, 2.326], [7.233, 10.247, 4.784], [4.997, 9.555, 6.568], [2.333, 10.347, 3.621]], "Si": [[10.82, 4.158, 1.687], [2.576, 8.774, 10.684], [3.207, 9.312, 6.503], [8.851, 1.031, 6.416], [6.085, 2.496, 0.873], [2.189, 5.49, 0.465], [7.572, 0.614, 10.608], [3.16, 4.406, 9.889], [3.683, 11.625, 9.396], [6.058, 10.495, 0.668], [5.746, 8.173, 2.487], [6.617, 0.948, 7.59], [9.13, 8.147, 10.948], [1.549, 8.169, 1.056], [3.652, 6.614, 10.741], [10.3, 4.404, 7.736], [11.17, 0.591, 6.996], [8.635, 3.752, 9.327], [6.069, 4.844, 10.928], [9.547, 8.828, 8.104], [1.04, 3.115, 4.772], [9.242, 4.494, 3.394], [2.732, 11.234, 5.091], [0.927, 6.047, 5.927], [2.539, 2.8, 8.297], [7.912, 9.886, 3.127], [4.331, 0.149, 0.017], [2.183, 0.347, 0.758], [0.015, 2.464, 8.338], [4.934, 1.475, 5.67], [11.5, 10.328, 8.418], [4.939, 4.781, 5.524], [10.898, 6.305, 0.486], [8.142, 10.508, 6.281], [5.055, 2.241, 9.91], [8.344, 7.083, 1.846], [10.215, 0.023, 2.588], [10.45, 9.091, 1.617], [6.266, 7.849, 11.362], [1.698, 11.022, 10.509], [6.215, 5.089, 2.457], [1.144, 10.816, 2.481], [1.069, 6.641, 8.078], [1.362, 3.824, 2.531], [3.133, 6.36, 5.115], [10.967, 2.1, 0.427], [1.746, 8.825, 8.375], [6.228, 2.583, 4.048], [5.474, 10.16, 4.953], [10.087, 1.982, 10.026], [3.456, 6.305, 2.814], [10.894, 4.611, 5.366], [5.592, 10.433, 7.969], [3.192, 3.14, 6.018], [3.173, 8.875, 3.65], [8.565, 2.268, 4.312], [10.323, 11.113, 11.175], [1.53, 2.589, 0.538], [10.63, 6.614, 8.862], [6.844, 9.439, 9.755], [0.646, 0.784, 4.899], [7.531, 0.85, 1.978]]}}, "run_times": ["melt and quenches on learned NEPs in LAMMPS, and an anneal on PET-MAD-S 1.6, 6 runs (100 atoms): 2,491 to 5,508 s each on 4 vCPUs (AMD EPYC, Intel Xeon).", "r²SCAN+rVV10 relaxation in VASP, 6 runs (100 atoms): 340 to 1,536 s each on 16 vCPUs (AMD EPYC, Intel Xeon).", "r²SCAN response to a field in VASP, with no result: 67 s on 16 vCPUs (Intel Xeon).", "r²SCAN+rVV10 elastic constants in VASP, 6 runs (100 atoms): 961 to 1,424 s each on 16 vCPUs (AMD EPYC, Intel Xeon).", "HSE06 levels in VASP, 4 runs (100 atoms): 119 to 876 s each on 16 vCPUs (AMD EPYC).", "r²SCAN optical spectrum in VASP, 4 runs (100 atoms): 536 to 922 s each on 16 vCPUs (AMD EPYC).", "r²SCAN response to a field in VASP, 3 runs (100 atoms): 2,057 to 2,696 s each on 16 vCPUs (AMD EPYC).", "r²SCAN response to a field in VASP (again, by damped steps, as the Born charges had missed their sum rule), 3 runs (100 atoms): 2,329 to 8,436 s each on 16 vCPUs (AMD EPYC, Intel Xeon).", "r²SCAN+rVV10 force constants in VASP, 3 runs (100 atoms): 801 to 1,163 s each on 16 vCPUs (AMD EPYC)."]}